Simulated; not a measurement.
{"formula": "BaGa2Si2O8", "space_group": "C2/c", "property": "point defect", "of": {"defect": "Cr on Ga's site", "site": ["Ga", "8f", 0.1301, 0.434, 0.886]}, "method": {"name": "r²SCAN supercell at one k-point, searched from several starting structures in PBEsol, corrected for its size, and set against HSE06's band edges", "program": "VASP 6.6.1, with our DFT code for the band edges and the permittivity, our DFT code for the search for higher spins, and pydefect 0.10.1 for the correction", "known_error": "Twenty-nine levels of Ti to Cu, nearly all in tetrahedral semiconductors, were 0.2 eV from measured ones on average, but both in gaps of over 3.5 eV were 0.8 too high; formation energies were 0.5 eV off for Schottky and Frenkel pairs, nearly all in halides, and a like calculation of neutral oxygen vacancies was 0.8 eV off."}, "notes": ["The remaining notes are on the crystal's structure and ground state.", "A real form can lie above another if it is made at high pressure or temperature. DFT can also misrank two forms, as r²SCAN puts rutile above anatase, and hcp Co above bcc.", "The gap in r²SCAN is typically 20 to 30% too narrow, by our tests."], "caution": "Some of these results are doubtful; see the notes after them.", "values": {"host_band_gap_eV": 6.0, "stable_charges": null, "transition_levels": [{"charges": "+3/+2", "above_valence_band_eV": null, "below_conduction_band_eV": null}, {"charges": "+2/+1", "above_valence_band_eV": 1.08, "below_conduction_band_eV": 4.92}, {"charges": "+1/0", "above_valence_band_eV": 3.32, "below_conduction_band_eV": 2.68}, {"charges": "0/-1", "above_valence_band_eV": 4.89, "below_conduction_band_eV": 1.11}, {"charges": "-1/-2", "above_valence_band_eV": 5.72, "below_conduction_band_eV": 0.28}], "formation_energy_with_fermi_level_at_valence_band_top_eV": {"+3": null, "+2": -2.93, "+1": -1.85, "0": 1.47, "-1": 6.36, "-2": 12.08, "-3": 19.07}, "formation_energy_with_fermi_level_in_mid_gap_eV": 1.15, "growth_for_these_energies": {"favours_the_defect": "most", "chemical_potentials_from_elements_at_0_K_eV": {"Cr": -3.95, "Ga": -3.23}, "in_equilibrium_with": ["solid BaSi₂O₅ from the Materials Project", "solid Cr₂O₃ from the Materials Project"]}, "unpaired_electrons": {"+3": 0, "+2": 1, "+1": 2, "0": 3, "-1": 4, "-2": 3}, "capture_of_a_carrier": {"charge_before": 0, "captures": "hole", "zero_phonon_line_eV": 3.32, "relaxation_energy_eV": 1.54, "mean_phonon_energy_meV": 82, "huang_rhys_factor": 18.7, "classical_barrier_to_nonradiative_capture_eV": 0.52, "emission_peak_if_radiative_eV": 1.78, "emission_width_at_300_K_eV": 0.87}}, "structure": {"cell": {"a": 13.497, "b": 13.243, "c": 8.75, "beta": 100.86}, "sites": [["Ba", "8f", 0.1861, 0.2499, 0.2157], ["Ga", "8f", 0.0762, 0.1239, 0.534], ["Ga", "8f", 0.1301, 0.434, 0.886], ["Si", "8f", 0.0766, 0.3621, 0.5204], ["Si", "8f", 0.1444, 0.0706, 0.9046], ["O", "8f", 0.0447, 0.3676, 0.9917], ["O", "8f", 0.0604, 0.1172, 0.9967], ["O", "8f", 0.1072, 0.2496, 0.4689], ["O", "8f", 0.1159, 0.4308, 0.3894], ["O", "8f", 0.1353, 0.051, 0.3984], ["O", "8f", 0.1376, 0.3838, 0.6951], ["O", "8f", 0.1425, 0.1187, 0.7341], ["O", "8f", 0.2499, 0.1159, 0.0043]], "relaxed_in": "r²SCAN", "starting_structure": "a measured one from the Crystallography Open Database"}, "ground_state": {"method": "r²SCAN", "program": "our DFT code", "energy_above_hull_meV_per_atom": 10, "magnetic_order": "none"}, "notes_on_the_results": {"notes": ["Charges from +3 to −3 were calculated, in a supercell of 104 atoms whose images lie 12.0 Å apart. There, at one mean-value k-point, away from Γ, VASP relaxed 44 defect structures with PBEsol, and then, with r²SCAN, the best at each charge that the defect held. A relaxation stops, often at its first step in the second functional, once it is predicted to gain under 4 meV more in the first or 8 meV in the second, and that gain is counted. One that runs out of steps may have up to 50 meV left. The size correction (after Kumagai and Oba) uses a static permittivity of 6.3 to 9.7 by axis. Of two sites it is on the one that is lowest at a charge of +3, by 0.14 eV in PBEsol. Its other charges were started only there, and on another site its levels may differ.", "Aligned by the mean electrostatic potential, HSE06's valence-band top lies 0.84 eV below r²SCAN's, and its conduction-band bottom 0.37 eV above r²SCAN's, whose gap is 4.80 eV with the supercell's settings. Unless it is said below, a deep level stays put while those edges move, so its depth changes by that edge's shift.", "At a charge of +3, it has 4 O at 1.64 to 1.67 Å, where Ga had 4 O at 1.80 to 1.84 Å. At a charge of +2, with one unpaired electron and 93% of the atoms' spin on one Cr, it has 4 O at 1.68 to 1.73 Å, where Ga had 4 O at 1.80 to 1.84 Å. At a charge of +1, with two unpaired electrons and 94% of the atoms' spin on one Cr, it has 4 O at 1.74 to 1.79 Å, where Ga had 4 O at 1.80 to 1.84 Å. At a charge of 0, with three unpaired electrons and 96% of the atoms' spin on one Cr, it has 4 O at 1.82 to 1.89 Å, where Ga had 4 O at 1.80 to 1.84 Å. At a charge of −1, with four unpaired electrons and 95% of the atoms' spin on one Cr, it has 4 O at 1.91 to 2.15 Å, where Ga had 4 O at 1.80 to 1.84 Å, and lies 0.4 Å off the site.", "Where a closed shell's last filled and first empty orbitals lay close in energy and were at least partly localised, our DFT code relaxed it in r²SCAN both without spin and as a triplet. For the charge of +3, where they lay 0.36 eV apart, the triplet puts a hole into the valence band, and so isn't counted as a state of the defect; its total energy is 0.36 eV higher than the closed shell's. No state with opposed spins and no net moment was sought.", "At a charge of 0 the defect can capture a hole from the valence-band top, which frees 3.32 eV. The atoms then move, by 4.1 amu^½ Å in mass-weighted distance, and give 1.54 eV to phonons, so the emission peaks at 1.78 eV. Of that relaxation, 0.41 eV is the correction for the cell's size, mostly for the ions' polarisation beyond it. The motion and its forces are only those within the cell. By the forces that set off that motion, the phonons' mean energy is 82 meV, and so the Huang–Rhys factor is 19. That makes the band 0.84 eV wide at half its height in the cold, and 0.87 eV at 300 K. The two states' parabolas cross 0.52 eV up, which is the classical barrier to capture without light. Any error in HSE06's gap passes into these energies. Stiff modes rule the phonons' mean energy, so the Huang–Rhys factor is a lower bound. This isn't the light of a transition within Cr's own d or f shells, which wasn't calculated. The hole is taken from its band's edge, though by this method it first traps itself in this crystal, by 1.00 eV, which would lower the zero-phonon line by as much. In our tests in GaN, this method's emission peaks were 0.15 to 0.9 eV too low.", "At a charge of +3, +1 and −3 at least one starting structure didn't settle, or rearranged the whole cell, and is left out. Where Cr has a partly filled d or f shell, its levels are less sure, since r²SCAN misplaces such a shell. That near the conduction-band bottom, and at so high a charge, (−1/−2) may not lie in the gap at all, given the error of the correction for the cell's size.", "This method gives each carrier all of its band edge's move from r²SCAN to HSE06, or none of it, though a carrier may really take a part. Carriers that several atoms near the defect share are given none, which may leave the calculated state too low at a charge of +3 and +2. So the energy at a charge of +3 turns on that, and isn't settled. That leaves the list of stable charges and the level (+3/+2) unsettled.", "These numbers aren't settled, and are only for information. The charges that came out stable are +3, +2, +1, 0, −1 and −2. With the Fermi level at the valence-band top, the formation energy came out at −3.04 eV at a charge of +3. Counted from the valence-band top, the runs put the level (+3/+2) at 0.11 eV.", "O₂ is taken as no richer than at 1000 K and 1 bar, and all else is at 0 K. With the Fermi level less than 1.85 eV above the valence-band top its energy is below zero, so it would form until it had pushed the Fermi level back.", "At a charge of −3, where it isn't stable, the last carriers may be the band's own, which only so small a cell holds near the defect. The size correction reaches 2.0 eV, so the energy at a charge of +3 and −3 is less sure. The level (−1/−2) lies inside r²SCAN's own conduction band, and would leave the gap if it moved with that edge to HSE06's. By this method, the last hole at a charge of +3 and +2 is bound hardly more deeply, if at all, than one that traps itself in the perfect crystal, which gains 1.00 eV with its self-interaction avoided. So it may belong or pass to the host, and those charges may not be stable. By this method, the last electron at a charge of −2 is bound hardly more deeply, if at all, than one that traps itself in the perfect crystal, which gains 0.42 eV with its self-interaction avoided. So it may belong or pass to the host, and that charge may not be stable. Its structure at a charge of −2 isn't described here, and may differ by bonds that are broken or made. Only the nearest neighbours are listed, so longer bonds may be left out. HSE06 often makes so wide a gap too narrow, by a few tenths of an eV or, in the widest, by over 2 eV, so levels may lie further from one edge or both than is given, and one just inside the true gap may be missed. The edges' error also passes into the formation energies of charged states, and of those with a shallow or localised carrier.", "The remaining notes are on the crystal's structure and ground state.", "The crystal lies 10 meV per atom above another structure of this formula, one built by analogy with a form of BaAl₂Si₂O₈, in space group P2_1/c."]}, "run_times": {"this_property": ["Our DFT code, r²SCAN single point (52 atoms, 18 k-points): 15 s on 16 vCPUs (AMD EPYC).", "Our DFT code, HSE06 single point (52 atoms, 8 k-points): 4.4 min on 32 vCPUs (AMD EPYC).", "Our DFT code, r²SCAN single point with band energies (52 atoms, 30 k-points, bands at 4 k-points): 23 s on 16 vCPUs (AMD EPYC).", "Our DFT code, r²SCAN DFPT Γ-point phonons, permittivity and Born charges with their ground state (52 atoms, 18 k-points, further k-points of its own for the field's response): 5.2 min on 16 vCPUs (Intel Xeon).", "pydefect, finite-size charge corrections, 46 runs: 2 to 5 s each on 4 vCPUs, summing to 2.2 min.", "Our DFT code, r²SCAN relaxation of a supercell's atoms, to compare its spins, 2 runs (104 atoms, 1 k-point): 2.1 min (3 steps) and 19 min (spin-polarised, 6 steps) on 4 vCPUs (Intel Xeon).", "Its runs, timed or not, include those on the perfect crystal, and any on an element, but not those behind its hull of competing phases."]}}